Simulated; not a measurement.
{"material": "amorphous W₅₀Nb₃₂Ni₁₈", "nominal_atomic_percent": {"Nb": 32.0, "Ni": 18.0, "W": 50.0}, "how_its_cells_were_made": "The learned potential PET-MAD-S 1.6 cooled 6 melts of about 100 atoms (starting temperature 2500 to 2900 K) at 20 to 23 K/ps, with its pressure corrected to DFT's, to 45% of their starting temperature, and then to 300 K in a few ps. VASP, in r²SCAN at one k-point, without spin, then relaxed each glass's atoms and volume at 0 K. So fast a quench leaves more disorder than a real glass has, and the composition may really crystallise or unmix.", "cell": "Number 6 of 6. One cell's values scatter about the glass's.", "atoms_in_the_cell": {"Nb": 32, "Ni": 18, "W": 50}, "structure": {"method": "A learned potential's quench, relaxed in r²SCAN by VASP.", "cubic_cell_side_angstrom": 11.7, "positions_angstrom": {"Nb": [[9.91, 0.57, 7.58], [4.98, 8.91, 8.13], [1.14, 0.2, 11.08], [4.84, 7.13, 5.58], [9.91, 5.37, 4.02], [7.91, 0.84, 5.28], [7.96, 0.41, 10.3], [5.39, 5.18, 7.73], [4.34, 10.13, 2.0], [7.34, 7.83, 7.41], [7.7, 5.65, 2.34], [0.98, 3.53, 7.92], [0.61, 6.66, 2.49], [0.97, 6.05, 9.28], [3.21, 0.46, 4.36], [2.82, 3.01, 2.54], [0.51, 10.76, 8.21], [5.43, 0.02, 8.49], [8.28, 6.24, 11.29], [11.51, 9.44, 1.12], [9.93, 2.22, 3.26], [9.04, 10.4, 3.07], [4.76, 4.16, 4.94], [10.99, 8.35, 4.22], [4.44, 11.61, 11.06], [7.05, 9.24, 10.06], [3.66, 5.52, 0.59], [7.96, 7.91, 4.27], [2.79, 5.47, 3.67], [0.85, 10.36, 5.49], [6.23, 11.04, 3.69], [8.29, 3.15, 0.68]], "Ni": [[0.82, 1.65, 3.9], [5.69, 8.56, 3.64], [10.72, 5.2, 7.7], [7.64, 10.83, 7.73], [1.15, 3.06, 10.48], [0.42, 4.03, 3.24], [5.5, 6.08, 3.32], [5.44, 1.87, 4.12], [9.95, 2.98, 8.34], [5.86, 6.32, 0.85], [10.57, 0.51, 5.12], [0.07, 1.43, 9.02], [10.56, 11.21, 10.27], [5.85, 4.27, 11.1], [2.41, 9.9, 0.36], [6.19, 1.86, 11.62], [5.28, 0.35, 5.96], [7.77, 1.55, 8.04]], "W": [[2.65, 1.31, 9.15], [5.54, 3.62, 1.88], [11.5, 11.41, 2.86], [3.54, 2.64, 11.62], [11.52, 8.02, 7.21], [9.46, 6.73, 6.27], [4.74, 8.54, 11.42], [3.4, 6.97, 9.44], [11.2, 3.1, 5.58], [9.56, 7.52, 1.97], [2.08, 7.54, 0.04], [1.79, 9.52, 3.01], [7.2, 5.5, 5.5], [1.99, 7.64, 5.04], [2.35, 8.5, 7.46], [7.41, 1.25, 2.32], [0.43, 5.63, 5.58], [9.23, 9.3, 11.5], [8.79, 3.46, 6.24], [4.82, 1.03, 1.86], [9.56, 9.62, 8.64], [8.15, 5.28, 8.26], [1.19, 4.72, 0.57], [6.55, 9.75, 5.82], [2.1, 3.34, 5.21], [2.8, 5.49, 6.85], [6.34, 2.82, 6.63], [11.12, 6.89, 11.59], [10.37, 4.59, 10.24], [10.35, 4.73, 1.37], [7.43, 3.41, 3.84], [0.3, 8.85, 10.03], [5.28, 2.47, 9.36], [3.75, 2.52, 7.13], [6.96, 8.4, 1.47], [0.36, 2.25, 1.29], [9.8, 7.15, 9.24], [9.47, 9.9, 5.99], [2.9, 10.01, 9.59], [9.71, 0.26, 0.94], [3.67, 7.69, 2.52], [3.81, 9.63, 5.05], [5.83, 6.59, 10.03], [3.31, 4.26, 9.49], [3.16, 11.24, 7.12], [10.39, 2.06, 10.96], [1.15, 1.2, 6.55], [2.22, 0.36, 1.83], [7.86, 3.33, 9.77], [6.89, 10.88, 0.66]]}}, "density": {"method": "The volume that VASP's r²SCAN gave after the learned potential's quench.", "known_error": "Against 31 measured amorphous metals it was 3% high on average, and its root-mean-square error in a change was 9%.", "g_per_cm3": 13.7}, "resistivity": {"method": "Calculated by the Kubo–Greenwood formula, in r²SCAN without spin, by our plane-wave PAW DFT code, at 500 eV on a shifted 3×3×3 mesh. The formula's delta function is broadened to a half-width of 0.1 eV at 1/e of its height. The conductivity is averaged over the axes. The structure is VASP's relaxed one, with no thermal motion, so the temperature enters only by the Fermi function. Spin–orbit coupling, localisation beyond the cell, and a real sample's impurities, voids and surfaces are left out.", "known_error": "It narrowly missed our bar on 93 measured amorphous metals with under 40% of Mn, Fe and Co. It was about 10% low on average, and the root-mean-square error of the logarithm was 26% (32% among films), against 53% for one constant. By a split made afterwards, the 71 that are based on transition metals give 21% against 28%, with 83% of clearly different pairs in the right order, where our bar is 85%. All ten that measure over 300 µΩ cm came out at 0.4 to 0.7 of that. Only one of the 93 held nitrogen, and none was a boride or phosphide of an early transition metal.", "cautions": ["Some of these results are doubtful; see the notes after them."], "at_300_k_microohm_cm": 143.0, "at_other_broadenings_microohm_cm": {"0.05 eV": 151.0, "0.2 eV": 129.0, "0.4 eV": 122.0}, "notes_on_the_results": {"cautions": ["In this cell, the program found no broadening at which the conductivity is level at 300 K.", "Among the checked alloys that were calculated at 100 to 200 µΩ cm, one constant did as well as this method (22%), so a small difference from another such alloy may not be real."]}}, "density_of_states": {"method": "Our sums over the same levels, in r²SCAN without spin, by our plane-wave PAW DFT code, each broadened by exp(−x²/s²) with s = 0.15 eV, and counting both spins.", "known_error": "It wasn't checked against measurements. A measured Sommerfeld coefficient is larger than the bare one, by the electrons' coupling to vibrations and spins.", "at_the_fermi_level_per_ev_and_atom": 0.79}, "run_times": ["r²SCAN ground state and Kubo–Greenwood sums in our DFT code (100 atoms): 362 s on 16 vCPUs (AMD EPYC)."]}